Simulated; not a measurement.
{"material": "Mo(110) on HfO₂(001) (tetragonal zirconia structure)", "family": "metal films on oxides and halides", "design": {"metal": "Mo(110)", "substrate": "t-HfO2(001)"}, "interface": "Mo(110) on HfO₂(001) (tetragonal zirconia structure)", "metal_structure": "bcc", "model": "A clean film on a clean face, at 0 K. It is strained to a common cell with at least six of its atoms to a layer, and never to a smaller one or a multiple of that, even where the two lattices match, so it usually meets the face at many different sites. The work of adhesion is the work to part them, or twice the metal's surface energy if that is less. The contact angle follows from it by the Young–Dupré equation.", "method": "r²SCAN+rVV10 with PAW at 450 eV, in the DFT code. The learned potential PET-MAD searched for the face's reconstruction and the film's placing, and DFT relaxed the lowest that it found, with the ceramic's lower half held and the film's outer layers rigid. There is no dipole correction. Each material's crystal and surface energy, and an insulator's band edges, were calculated once beforehand, and aren't among this design's timed runs.", "check_against_measurements": {"summary": "The work of adhesion was compared with published wetting, mostly read at second hand (Harding 1970, Ogino 1973, Li 1992, Gladkikh 2015, and others). Nearly all is of liquid drops, whose works were divided by 0.78, the median ratio of the liquids' measured tensions to the calculated surface energies. On 46 pairs, changes were 0.73 J/m² off, against 0.84 for predicting none, but changes of substrate alone were no better than predicting none, and Fe, Co and Ni on silica came out about 1 J/m² too low. So the least change is supported only for a change of metal. A single contact angle, fitted to all pairs, does better, at 0.60. Pairs that reacted in the laboratory were left out, though some are allowed here, such as Ti on MgO. The angle was not scored, and the height and the barrier are unchecked. Three pairs that were found later, on Y₂O₃ and BaTiO₃, were missed by 0.4 to 0.6 J/m², and leave those figures nearly as they are. Only 16 of the listed crystals were compared, so the rest are unchecked, as are films of Sb, Bi and compounds.", "properties": {"work of adhesion": {"bar": "missed, with an error in a change of 0.73 J/m² where at most 0.45 was allowed, and 73% of signs right where 80% were needed", "least_change_taken_as_resolved": "0.8 J/m²"}}, "failed": {"a work of adhesion's change between two substrates": "an error in a change of 0.68 J/m², against a bar of 0.45 and 0.60 for predicting no change"}}, "work_of_adhesion_J_per_m2": 2.12, "work_to_part_J_per_m2": 2.12, "work_to_part_before_sides_relax_J_per_m2": 3.02, "work_to_part_by_PET_MAD_J_per_m2": 1.55, "given_back_as_sides_relax_J_per_m2": {"film": 0.2, "ceramic": 0.71}, "contact_angle_degrees": 112, "metal_surface_energy_J_per_m2": 3.37, "ceramic_surface_energy_mean_of_both_faces_J_per_m2": 1.74, "first_layer_above_highest_ceramic_atom_angstrom": 1.68, "first_layer_to_nearest_ceramic_atom": {"Mo–O": {"least_angstrom": 2.12, "mean_angstrom": 2.21, "film_atoms": 9, "film_atoms_near_the_least": 9, "near_means_within_angstrom": 0.35}, "Mo–Hf": {"least_angstrom": 2.93, "mean_angstrom": 3.1, "film_atoms": 9, "film_atoms_near_the_least": 8, "near_means_within_angstrom": 0.35}}, "in_the_top_angstrom_of_a_cell_of_the_bare_face": "1 O and 1 Hf", "area_angstrom2": 63.7, "film_principal_strains": [0.0363, -0.0229], "angle_as_laid_between_film_shortest_in_plane_bond_and_face_shortest_repeat_degrees": 8.1, "k_mesh": [3, 3, 1], "electron_barrier_with_HSE06_edges_eV": 2.04, "ceramic_HSE06_gap_on_its_mesh_eV": 6.36, "barrier_range_over_the_middle_atoms_eV": 0.3, "barrier_definition": "The bulk's HSE06 conduction edge, lined up on the electrostatic potential at the slab's middle atoms, less the slab's r²SCAN+rVV10 Fermi level. The range is the span of those atoms' line-ups. That span is between single sites of a thin, relaxed slab, and isn't the mean's error. In 173 test designs the innermost atoms alone moved the mean by at most about 0.25 eV.", "bulk_HSE06_and_r2SCAN_edges_seconds_on_16_CPUs": 11, "structure_relaxed_by_PET_MAD": {"cell_angstrom": [[3.569, 7.137, 0.0], [-7.137, 3.569, 0.0], [0.0, 0.0, 29.158]], "elements": ["O", "O", "O", "O", "O", "Hf", "Hf", "Hf", "Hf", "Hf", "O", "O", "O", "O", "O", "O", "O", "O", "O", "O", "Hf", "Hf", "Hf", "Hf", "Hf", "O", "O", "O", "O", "O", "O", "O", "O", "O", "O", "Hf", "Hf", "Hf", "Hf", "Hf", "O", "O", "O", "O", "O", "O", "O", "O", "O", "O", "Hf", "Hf", "Hf", "Hf", "Hf", "O", "O", "O", "O", "O", "Mo", "Mo", "Mo", "Mo", "Mo", "Mo", "Mo", "Mo", "Mo", "Mo", "Mo", "Mo", "Mo", "Mo", "Mo", "Mo", "Mo", "Mo", "Mo", "Mo", "Mo", "Mo", "Mo", "Mo", "Mo", "Mo", "Mo", "Mo", "Mo", "Mo", "Mo", "Mo", "Mo", "Mo", "Mo", "Mo"], "positions_angstrom": [[-1.844, 3.571, 5.5], [-1.844, 7.14, 5.5], [-5.413, 3.571, 5.5], [1.724, 3.571, 5.5], [1.724, 7.14, 5.5], [-3.631, 3.571, 6.44], [-3.631, 7.139, 6.44], [3.506, 7.139, 6.44], [-0.062, 3.571, 6.44], [-0.062, 7.139, 6.44], [-3.628, 5.355, 7.374], [-3.628, 8.924, 7.374], [-0.059, 1.786, 7.374], [-0.059, 5.355, 7.374], [-0.059, 8.924, 7.374], [-1.828, 3.57, 8.092], [-1.828, 7.139, 8.092], [-5.396, 3.57, 8.092], [1.741, 3.57, 8.092], [1.741, 7.139, 8.092], [-1.78, 5.355, 9.068], [-1.78, 8.923, 9.068], [-5.349, 5.355, 9.068], [1.788, 5.355, 9.068], [-1.78, 1.786, 9.068], [-3.569, 5.353, 10.091], [-3.569, 8.922, 10.091], [-0.0, 1.784, 10.091], [-0.0, 5.353, 10.091], [-3.569, 1.784, 10.091], [-1.779, 3.559, 10.698], [-1.771, 7.132, 10.726], [-5.346, 3.564, 10.705], [1.783, 3.557, 10.713], [1.799, 7.132, 10.698], [-3.57, 3.536, 11.683], [-3.574, 7.092, 11.663], [-7.13, 3.543, 11.662], [-0.022, 3.516, 11.662], [0.013, 7.107, 11.675], [-3.414, 5.33, 12.688], [-3.442, 8.896, 12.721], [0.116, 1.75, 12.718], [0.097, 5.305, 12.729], [0.077, 8.885, 12.69], [-1.668, 3.489, 13.326], [-1.629, 7.102, 13.411], [-5.203, 3.576, 13.333], [1.998, 3.542, 13.338], [1.844, 7.097, 13.297], [-1.575, 5.28, 14.269], [-1.799, 8.921, 14.264], [-5.228, 5.35, 14.282], [1.876, 5.324, 14.298], [-1.73, 1.71, 14.276], [-3.39, 5.003, 15.219], [-3.562, 9.572, 15.249], [0.094, 1.745, 15.328], [0.194, 4.616, 15.255], [0.016, 9.203, 15.219], [0.102, 10.67, 16.846], [-0.214, 7.91, 16.925], [2.95, 12.411, 17.085], [-2.34, 11.821, 17.133], [-2.753, 8.926, 17.084], [0.416, 13.424, 16.933], [2.537, 9.517, 17.132], [-4.986, 10.281, 17.062], [-1.951, 14.627, 17.068], [1.477, 11.488, 19.166], [1.086, 8.698, 19.174], [0.705, 5.937, 19.204], [-0.881, 12.64, 19.175], [-1.272, 9.849, 19.164], [-1.681, 7.101, 19.212], [-3.277, 13.855, 19.223], [-3.656, 11.05, 19.223], [-4.069, 8.264, 19.204], [0.099, 10.668, 21.435], [-0.297, 7.892, 21.435], [2.875, 12.254, 21.435], [-2.28, 11.857, 21.435], [-2.676, 9.081, 21.435], [0.496, 13.443, 21.435], [2.478, 9.478, 21.435], [-5.055, 10.271, 21.435], [-1.883, 14.633, 21.435], [1.487, 11.46, 23.658], [1.091, 8.685, 23.658], [0.694, 5.909, 23.658], [-0.892, 12.65, 23.658], [-1.288, 9.874, 23.658], [-1.685, 7.099, 23.658], [-3.271, 13.84, 23.658], [-3.667, 11.064, 23.658], [-4.064, 8.288, 23.658]]}, "structure_relaxed_by_DFT": {"cell_angstrom": [[3.569, 7.137, 0.0], [-7.137, 3.569, 0.0], [0.0, 0.0, 29.158]], "elements": ["O", "O", "O", "O", "O", "Hf", "Hf", "Hf", "Hf", "Hf", "O", "O", "O", "O", "O", "O", "O", "O", "O", "O", "Hf", "Hf", "Hf", "Hf", "Hf", "O", "O", "O", "O", "O", "O", "O", "O", "O", "O", "Hf", "Hf", "Hf", "Hf", "Hf", "O", "O", "O", "O", "O", "O", "O", "O", "O", "O", "Hf", "Hf", "Hf", "Hf", "Hf", "O", "O", "O", "O", "O", "Mo", "Mo", "Mo", "Mo", "Mo", "Mo", "Mo", "Mo", "Mo", "Mo", "Mo", "Mo", "Mo", "Mo", "Mo", "Mo", "Mo", "Mo", "Mo", "Mo", "Mo", "Mo", "Mo", "Mo", "Mo", "Mo", "Mo", "Mo", "Mo", "Mo", "Mo", "Mo", "Mo", "Mo", "Mo", "Mo"], "positions_angstrom": [[-1.844, 3.571, 5.5], [-1.844, 7.14, 5.5], [-5.413, 3.571, 5.5], [1.724, 3.571, 5.5], [1.724, 7.14, 5.5], [-3.631, 3.571, 6.44], [-3.631, 7.139, 6.44], [3.506, 7.139, 6.44], [-0.062, 3.571, 6.44], [-0.062, 7.139, 6.44], [-3.628, 5.355, 7.374], [-3.628, 8.924, 7.374], [-0.059, 1.786, 7.374], [-0.059, 5.355, 7.374], [-0.059, 8.924, 7.374], [-1.828, 3.57, 8.092], [-1.828, 7.139, 8.092], [-5.396, 3.57, 8.092], [1.741, 3.57, 8.092], [1.741, 7.139, 8.092], [-1.78, 5.355, 9.068], [-1.78, 8.923, 9.068], [-5.349, 5.355, 9.068], [1.788, 5.355, 9.068], [-1.78, 1.786, 9.068], [-3.569, 5.353, 10.091], [-3.569, 8.922, 10.091], [0.0, 1.784, 10.091], [0.0, 5.353, 10.091], [-3.569, 1.784, 10.091], [-1.775, 3.565, 10.678], [-1.774, 7.135, 10.702], [-5.344, 3.566, 10.684], [1.784, 3.562, 10.672], [1.8, 7.135, 10.674], [-3.561, 3.557, 11.706], [-3.577, 7.111, 11.672], [-7.124, 3.562, 11.683], [-0.008, 3.539, 11.682], [0.016, 7.134, 11.687], [-3.468, 5.356, 12.667], [-3.494, 8.905, 12.706], [0.051, 1.767, 12.69], [0.043, 5.332, 12.705], [0.02, 8.901, 12.664], [-1.738, 3.502, 13.282], [-1.695, 7.122, 13.387], [-5.272, 3.606, 13.292], [1.899, 3.56, 13.255], [1.79, 7.109, 13.252], [-1.593, 5.285, 14.243], [-1.852, 8.956, 14.241], [-5.256, 5.389, 14.264], [1.842, 5.335, 14.278], [-1.752, 1.716, 14.257], [-3.413, 4.982, 15.145], [-3.608, 9.651, 15.196], [0.064, 1.756, 15.267], [0.16, 4.571, 15.189], [-0.028, 9.234, 15.144], [0.073, 10.674, 16.751], [-0.224, 7.934, 16.844], [2.918, 12.404, 17.022], [-2.376, 11.781, 17.059], [-2.774, 8.945, 17.021], [0.37, 13.416, 16.845], [2.518, 9.57, 17.06], [-5.037, 10.295, 16.978], [-1.955, 14.624, 16.98], [1.455, 11.497, 19.122], [1.053, 8.703, 19.098], [0.671, 5.933, 19.148], [-0.903, 12.647, 19.098], [-1.305, 9.854, 19.12], [-1.709, 7.107, 19.143], [-3.302, 13.856, 19.168], [-3.684, 11.064, 19.167], [-4.09, 8.281, 19.148], [0.077, 10.675, 21.353], [-0.32, 7.899, 21.353], [2.852, 12.261, 21.353], [-2.302, 11.864, 21.353], [-2.699, 9.089, 21.353], [0.473, 13.451, 21.353], [2.456, 9.486, 21.353], [-5.078, 10.278, 21.353], [-1.906, 14.64, 21.353], [1.465, 11.468, 23.576], [1.068, 8.692, 23.576], [0.672, 5.917, 23.576], [-0.914, 12.658, 23.576], [-1.311, 9.882, 23.576], [-1.707, 7.106, 23.576], [-3.293, 13.847, 23.576], [-3.69, 11.072, 23.576], [-4.086, 8.296, 23.576]]}, "run_times": ["search of a film's placings with PET-MAD (96 atoms): 81 s on 16 vCPUs (AMD EPYC).", "r²SCAN+rVV10 relaxation of a slab, 5 runs (36 to 96 atoms): 21 to 349 s each on 16 vCPUs (AMD EPYC).", "r²SCAN+rVV10 levels of a slab (96 atoms): 65 s on 16 vCPUs (AMD EPYC)."]}